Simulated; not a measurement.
{"formula": "Pb5SnS6", "space_group": "C2/m", "property": "Bader charges", "method": {"name": "r²SCAN+rVV10, with Bader's analysis of the density", "program": "our DFT code", "known_error": "In our tests on over 100 crystals, our DFT code's and VASP's mean charges of an element differed by 0.01 e in the median, and by about 0.3 e at most, in perchlorates, where our DFT code's match a calculation with all the electrons."}, "notes": ["A Bader charge is not an oxidation state: in a salt it's usually smaller, and in an alloy it also counts how the atoms share the space.", "Our own script averages the atoms' charges, and gives any maximum of the density on a bond between two like atoms of a non-metal or metalloid to those atoms.", "The values leave out spin–orbit coupling.", "The remaining notes are on the crystal's structure and ground state.", "Without spin–orbit coupling, the gap in r²SCAN+rVV10 of a compound of Pb, Bi or Po can be far wider than the real one, as it is in PbTe and Bi₂Te₃.", "With spin–orbit coupling a gap in r²SCAN+rVV10 is usually too narrow, so it needn't be nearer the real one than the gap without."], "structure": {"cell": {"a": 7.249, "b": 12.552, "c": 7.246, "beta": 109.48}, "sites": [["Pb", "2a", 0, 0, 0], ["Pb", "4g", 0, 0.3328, 0], ["Pb", "4h", 0, 0.1667, 0.5], ["Sn", "2d", 0, 0.5, 0.5], ["S", "4i", 0.2548, 0, 0.7487], ["S", "8j", 0.2461, 0.3359, 0.7463]], "relaxed_in": "r²SCAN+rVV10", "starting_structure": "a calculated one from the Alexandria database"}, "values": {"mean_charges_e": {"Pb": 1.05, "Sn": 1.08, "S": -1.05}, "mean_basin_volumes_Å3": {"Pb": 24.3, "Sn": 22.5, "S": 27.8}}, "ground_state": {"method": "r²SCAN+rVV10", "program": "our DFT code", "energy_above_hull_meV_per_atom": 19, "magnetic_order": "none"}, "run_times": {"this_property": ["Our DFT code, r²SCAN+rVV10 single point with Bader charges (12 atoms, 5×5×5 k-mesh): 15 s on 16 vCPUs (Intel Xeon)."]}}